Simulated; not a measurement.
{"formula": "Mn2GaCr3Se8", "space_group": "R-3m", "property": "lattice thermal conductivity", "of": {"temperature_K": 600}, "method": {"name": "the phonons' Boltzmann equation with three-phonon, four-phonon and isotope scattering but none by spins, and wave-like tunnelling between branches, on forces from r²SCAN", "program": "The DFT code, phono3py 4.13 and FourPhonon 1.3, with our own scripts for the force constants", "known_error": "In our test of r²SCAN near 300 K on 44 crystals that are bonded in three dimensions, it lay typically 13% above single crystals' measured values and 50% above polycrystals', and one in ten was off by a factor of 2. None of those was a metal or a magnet, or held hydrogen."}, "notes": ["The crystal is taken as perfectly ordered, and any mixing of its elements on one kind of site, as in a solid solution, would usually lower the conductivity, and greatly if their masses differ widely.", "The conductivity is a mean over directions, for the perfect lattice as it is at 0 K, whether or not that survives to this temperature.", "The force constants were fitted to the forces in 46 randomly displaced supercells, with Born charges found by perturbation theory with PBEsol+U, on the crystal as relaxed in that, with a U of 2.8 eV on Cr and 3.9 eV on Mn.", "The forces are those of the antiferromagnetic state that was calculated, at 0 K. Heat that the spins carry is left out, and so is their scattering of phonons. That scattering would lower the lattice's part, above all where the spins are disordered. In our test at 300 K, MnF₂, MnO and MnTe, and NiO and Fe₂O₃ with a U, came out at 0.7 to 1.4 times their measured conductivities, but Cr₂O₃ at 3.4 times.", "The strongest bonds set the cubic forces' share, which says little of a loosely held atom.", "The carriers' medians are weighted by the heat that each mode carries, and that of the free path needn't be the product of the other two. These medians follow whichever modes still carry the heat, so more scattering can raise them.", "Branches are counted from the lowest at each wavevector.", "The phonons' mesh has 729 wavevectors, and a listed mode's share of the heat is that of all its equivalent wavevectors together. The modes nearest Γ also stand for the longer waves that the mesh misses, so their shares, and those of the lowest frequencies, depend on the mesh.", "Tunnelling between branches is in the conductivity, and is left out of the shares of the heat and of the medians.", "An element's sites are numbered in the order in which the structure lists them.", "The heat capacity and the diffusivity too are the vibrations' alone.", "Wavevectors q are in the reciprocal axes of the conventional cell.", "The remaining notes are on the crystal's structure and ground state.", "r²SCAN can choose the wrong magnetic order, or give one to a crystal that really has none."], "caution": "The crystal's structure or ground state is in some doubt; see the notes after the results.", "structure": {"cell": {"a": 7.552, "c": 18.51}, "sites": [["Mn", "6c", 0, 0, 0.3757], ["Ga", "3a", 0, 0, 0], ["Cr", "9d", 0.5, 0, 0.5], ["Se", "6c", 0, 0, 0.2387], ["Se", "18h", 0.1536, 0.8464, 0.0881]], "relaxed_in": "r²SCAN", "starting_structure": "a calculated one, made by putting other elements into a structure from the Materials Project or the Crystallography Open Database and relaxing it with the learned potential PET-OMat"}, "values": {"conductivity_W_per_m_K": 3.3, "conductivity_by_axis_W_per_m_K": {"a": 3.5, "b": 3.5, "c": 3.1}, "isotopically_pure_conductivity_W_per_m_K": 3.3, "conductivity_in_100_nm_grains_W_per_m_K": 2.1, "conductivity_by_axis_within_one_100_nm_grain_W_per_m_K": {"a": 2.2, "b": 2.2, "c": 2.0}, "frequency_below_which_heat_is_carried_in_100_nm_grains_cm-1": {"50%": 51, "90%": 129}, "percent_of_heat_by_the_lowest_three_branches_in_100_nm_grains": 72, "lattice_thermal_diffusivity_mm2_per_s": 1.8, "isochoric_heat_capacity_MJ_per_m3_K": 1.87, "heat_carriers": {"median_free_path_nm": 51, "median_speed_km_per_s": 2.4, "median_lifetime_ps": 17, "percent_of_heat_capacity_that_carries_half_the_heat": 0.64}, "frequency_below_which_heat_is_carried_cm-1": {"50%": 41, "90%": 108}, "percent_of_heat_by_frequency_cm-1": {"0 to 20": 11, "20 to 40": 36, "40 to 60": 29, "60 to 80": 7, "80 to 100": 5, "100 to 120": 4, "120 to 140": 2, "140 to 160": 2, "over 160": 3}, "percent_of_heat_by_branch": {"1": 21, "2": 35, "3": 26, "4": 1, "5": 2, "6": 2, "7 to 42": 13}, "modes_that_carry_the_most_heat": [{"branch": 3, "at": "q = (1/9, 0, 0)", "equivalent_wavevectors": 6, "frequency_cm-1": 27, "speed_km_per_s": 4.7, "lifetime_ps": 57, "percent_of_heat": 7.6}, {"branch": 2, "at": "q = (1/9, 0, 0)", "equivalent_wavevectors": 6, "frequency_cm-1": 14, "speed_km_per_s": 2.5, "lifetime_ps": 130, "percent_of_heat": 4.9}, {"branch": 2, "at": "q = (1/9, 0, 1/3)", "equivalent_wavevectors": 6, "frequency_cm-1": 22, "speed_km_per_s": 2.7, "lifetime_ps": 68, "percent_of_heat": 2.8}, {"branch": 1, "at": "q = (1/9, 0, 0)", "equivalent_wavevectors": 6, "frequency_cm-1": 12, "speed_km_per_s": 2.3, "lifetime_ps": 86, "percent_of_heat": 2.8}, {"branch": 2, "at": "q = (0, 1/9, 1/3)", "equivalent_wavevectors": 6, "frequency_cm-1": 21, "speed_km_per_s": 2.6, "lifetime_ps": 68, "percent_of_heat": 2.7}, {"branch": 3, "at": "q = (1/9, 1/9, 1/3)", "equivalent_wavevectors": 12, "frequency_cm-1": 51, "speed_km_per_s": 4.2, "lifetime_ps": 15, "percent_of_heat": 2.5}, {"branch": 3, "at": "q = (1/9, 0, 1/3)", "equivalent_wavevectors": 6, "frequency_cm-1": 38, "speed_km_per_s": 4.5, "lifetime_ps": 21, "percent_of_heat": 2.4}, {"branch": 1, "at": "q = (0, 1/9, 1/3)", "equivalent_wavevectors": 6, "frequency_cm-1": 21, "speed_km_per_s": 2.5, "lifetime_ps": 56, "percent_of_heat": 2.0}], "heat_capacity_weighted_anharmonic_linewidth_percent_of_frequency": 2.1, "cubic_forces_at_classical_thermal_displacements_percent_of_harmonic": 25, "four_phonon_percent_of_heat_carrying_phonons_scattering": 10, "tunnelling_percent_of_conductivity": 7}, "ground_state": {"method": "r²SCAN", "program": "dft", "energy_above_hull_meV_per_atom": 32, "magnetic_order": "antiferromagnetic"}, "notes_on_the_results": {"notes": ["The conductivity would be 12% higher without four-phonon scattering, and unchanged in the relaxation-time approximation.", "Our own correction for the longest sound waves, which phono3py's mesh samples poorly, gives 13% of the conductivity.", "The grains' walls are taken to scatter every phonon. The conductivity in grains includes 0.22 W/(m K) of tunnelling, which was calculated again with the walls' scattering added to the modes' widths. The values by axis within one grain include tunnelling.", "Tunnelling isn't calculated again for the mean values without four-phonon scattering and with one isotope of each element, but is held at 0.23 W/(m K).", "By the fitted force constants, the lowest optical mode at Γ is 78 cm⁻¹, with 51% of its kinetic energy on Se (29% on Se2 and 22% on Se1), 36% on Ga and 12% on Cr; and the lowest mode of the waves that double the cell, at q = (0, 0, 3/2), is 44 cm⁻¹, moving the atoms mostly perpendicular to c, with 69% of its kinetic energy on Se (45% on Se2 and 24% on Se1) and 22% on Cr. A mode can be low because its atoms are heavy, so these shares needn't show which atom is held most loosely.", "A separate calculation of its harmonic spectrum, by frozen waves, found no imaginary mode at its own wavevectors.", "The remaining notes are on the crystal's structure and ground state.", "Without a U, the gap in r²SCAN of a compound with moments on an open d shell can be several times too narrow."]}, "run_times": {"this_property": ["Drawing of randomly displaced supercells: 1 s on 4 vCPUs (AMD EPYC).", "r²SCAN single point, 50 runs (spin-polarised): from 45 s (84 atoms, 6 k-points) to 4.4 min (112 atoms, 2×2×2 k-mesh) on 16 vCPUs (AMD EPYC), summing to 1.8 h.", "PBEsol+U single point, 6 runs (28 atoms, 25 k-points, spin-polarised): 21 to 62 s each on 4 vCPUs (AMD EPYC), summing to 3.5 min.", "PBEsol+U single point, 2 runs (28 atoms, spin-polarised): 18 s (64 k-points) and 20 s (128 k-points) on 16 vCPUs (AMD EPYC).", "PBEsol+U search for the lowest filling of the orbitals (28 atoms, 4 k-points, spin-polarised, light settings): 15 s on 4 vCPUs (AMD EPYC).", "PBEsol+U relaxation (28 atoms, 32 k-points, spin-polarised, 5 steps): 21 s on 16 vCPUs (AMD EPYC).", "PBEsol+U single point with band energies, 2 runs (28 atoms, 64 k-points, spin-polarised): 13 s (bands at 3 k-points) and 43 s (bands at 39 k-points) on 16 vCPUs (AMD EPYC).", "PBEsol+U DFPT permittivity and Born charges with their ground state (28 atoms, 64 k-points, 128-point k-mesh for the density and further k-points of its own for the field's response, spin-polarised): 3.3 min on 32 vCPUs (Intel Xeon).", "phono3py and FourPhonon, phonon Boltzmann transport with three-phonon scattering and randomly sampled four-phonon processes, after a fit of force constants to given forces (14 atoms, 729 three-phonon q-points): 6.1 min on 16 vCPUs (AMD EPYC).", "Together these used 32 vCPU-hours."]}}